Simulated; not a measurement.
{"formula": "K2O", "space_group": "Fm-3m", "property": "relaxed structure and ground state", "method": {"name": "HSEsol", "program": "dft", "in_general": "The crystal is relaxed with density functional theory in a plane-wave PAW code, using HSEsol, a hybrid of PBEsol with a quarter of exact exchange at short range, with spin. DFT starts from a learned potential's guess (PET-MAD or PET-OMat) where that lies near the starting structure, and from the starting structure too where the guess goes far. A few collinear magnetic orders are tried wherever a moment survives, and the relaxation keeps the starting symmetry unless such an order lowers it. All this is at 0 K, for perfectly ordered crystals, without zero-point energy, spin–orbit coupling, a Hubbard U or long-range dispersion forces. Here r²SCAN relaxes each crystal first and searches its magnetic orders. HSEsol then relaxes it again on a coarser k-mesh, and its energy is corrected to the usual mesh by the change that r²SCAN shows between the two. In HSE06, where we tested it, that leaves an error of about 2 meV per atom in an insulator, and up to 20 in a metal. Where both functionals give a crystal no moments and a gap of over 0.15 eV, and r²SCAN shows that the coarser mesh displaces its structure, that is corrected in the same way.", "caveats": ["HSEsol keeps HSE06's screening length, which HSE06's authors chose partly by its agreement with 13 solids' measured band gaps, and this crystal may have been among them."]}, "values": {"volume_Å3_per_atom": 20.79, "density_g_per_cm3": 2.51, "formation_energy_eV_per_atom": -1.037, "band_gap_eV": 3.22, "least_direct_gap_eV": 3.79, "magnetic_order": "none"}, "structure": {"cell": {"a": 6.295}, "sites": [["K", "8c", 0.25, 0.25, 0.25], ["O", "4a", 0, 0, 0]], "relaxed_in": "HSEsol", "starting_structure": "a measured one from the Crystallography Open Database", "before_relaxation": {"space_group": "Fm-3m", "cell": {"a": 6.436}, "sites": [["K", "8c", 0.25, 0.25, 0.25], ["O", "4a", 0, 0, 0]]}}, "measured": ["Measured at an unlisted temperature: a = 6.436 Å (Zintl et al., Zeitschrift für Elektrochemie und angewandte physikalische Chemie 40, 588, 1934; COD 1010878). Cells that old were often given in kX units, and so may be 0.2% too short. The relaxed volume is 6.4% smaller."], "notes_on_the_results": {"notes": ["Relaxed K₂O: space group Fm-3m, 3 atoms in the primitive cell, 20.79 Å³ per atom, 2.51 g/cm³", "Neighbours: K has 4 O at 2.73 Å [KO₄ tetrahedron]. O has 8 K at 2.73 Å [OK₈ cube]. The shortest K–K distance is 3.15 Å.", "Formation energy: −1.037 eV per atom, from bcc K (space group Im-3m) and O₂ molecules.", "Magnetism: no moments.", "r²SCAN had relaxed the crystal to 21.47 Å³ per atom.", "Band gap (HSEsol): 3.22 eV, indirect, from X to Γ. The least direct gap is 3.79 eV, at Γ. On this structure r²SCAN's gap is 2.37 eV, and its least direct gap is 2.93 eV."]}, "run_times": {"this_calculation": ["r²SCAN single point, 4 runs (3 atoms): from 4 s (5×5×5 k-mesh, spin-polarised) to 5 s (5×5×5 k-mesh) on 4 vCPUs (AMD EPYC), summing to 19 s.", "r²SCAN relaxation (3 atoms, 5×5×5 k-mesh, 2 steps): 5 s on 4 vCPUs (AMD EPYC).", "HSEsol relaxation (3 atoms, 5×5×5 k-mesh, 4 steps): 12 s on 16 vCPUs (Intel Xeon).", "r²SCAN single point with band energies, 3 runs (3 atoms, 5×5×5 k-mesh): from 4 s (bands at 15 k-points) to 5 s (bands at 12 k-points) on 4 vCPUs (AMD EPYC), summing to 14 s.", "HSEsol single point with band energies (3 atoms, 5×5×5 k-mesh, bands at 1 k-point): 4 s on 16 vCPUs (Intel Xeon).", "Together these used 6.8 vCPU-minutes."]}}